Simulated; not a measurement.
{"formula": "PbBi2S4", "space_group": "Pnma", "property": "relaxed structure and ground state", "method": {"name": "LAK", "program": "VASP 6.6.1", "in_general": "The crystal is relaxed with density functional theory in VASP, a plane-wave PAW code, using LAK, a meta-GGA functional, with spin. DFT starts from a learned potential's guess (PET-MAD or PET-OMat) where that lies near the starting structure, and from the starting structure too where the guess goes far. A few collinear magnetic orders are tried wherever a moment survives, and the relaxation keeps the starting symmetry unless such an order lowers it. All this is at 0 K, for perfectly ordered crystals, without zero-point energy, spin–orbit coupling, a Hubbard U or long-range dispersion forces. VASP gives the energies, forces and stresses, and our own optimiser moves the atoms and the cell, with the stress corrected for the finite cutoff.", "caveats": ["Spin–orbit coupling, which is left out, may narrow or close this gap. In our tests on 266 insulators with bismuth, pooled over methods from PBE and r²SCAN to hybrids and G₀W₀, it took 0.45 eV off the gap in the median, and up to 1.7."]}, "structure": {"cell": {"a": 12.673, "b": 4.119, "c": 15.105}, "sites": [["Pb", "4c", 0.2238, 0.25, 0.173], ["Bi", "4c", 0.0768, 0.25, 0.8998], ["Bi", "4c", 0.062, 0.25, 0.3885], ["S", "4c", 0.0052, 0.25, 0.2123], ["S", "4c", 0.0746, 0.25, 0.5849], ["S", "4c", 0.2768, 0.25, 0.81], ["S", "4c", 0.3699, 0.25, 0.5216]], "relaxed_in": "LAK", "starting_structure": "a measured one from the Crystallography Open Database", "before_relaxation": {"space_group": "Pnma", "cell": {"a": 11.802, "b": 4.076, "c": 14.569}, "sites": [["Pb", "4c", 0.2467, 0.25, 0.1526], ["Bi", "4c", 0.0681, 0.25, 0.8906], ["Bi", "4c", 0.1019, 0.25, 0.4053], ["S", "4c", 0.0174, 0.25, 0.2117], ["S", "4c", 0.0532, 0.25, 0.5931], ["S", "4c", 0.2587, 0.25, 0.7972], ["S", "4c", 0.3356, 0.25, 0.5161]]}}, "values": {"volume_Å3_per_atom": 28.17, "density_g_per_cm3": 6.35, "formation_energy_eV_per_atom": -0.491, "band_gap_eV": 1.54, "least_direct_gap_eV": 1.74, "magnetic_order": "none"}, "measured": ["Measured at an unlisted temperature: a = 11.802 Å, b = 4.076 Å and c = 14.569 Å (Olsen et al., Physics and Chemistry of Minerals, 2007; COD 9010916). The relaxed volume is 12.5% larger. In the measured cell, the relaxed fractional coordinates put the farthest atom 0.53 Å from its measured place."], "notes_on_the_results": {"notes": ["Relaxed PbBi₂S₄: space group Pnma, 28 atoms in the primitive cell, 28.17 Å³ per atom, 6.35 g/cm³", "Neighbours: Pb has 5 S (1 at 2.83, 2 at 2.92 and 2 at 3.30 Å) [2 more S at 3.54 Å]. Bi1 has 6 S (2 at 2.84, 2 at 2.86 and 2 at 2.88 Å) [BiS₆ octahedron, angles 85 to 95°]. Bi2 has 6 S at 2.72 to 3.13 Å [BiS₆ octahedron, uneven bonds, angles 79 to 110°]. S1 has 3 Bi (1 at 2.76 and 2 at 2.86 Å) and 1 Pb at 2.83 Å. S2 has 3 Bi (2 at 2.72 and 1 at 2.97 Å). S3 has 3 Bi (1 at 2.88 and 2 at 3.13 Å) and 2 Pb at 2.92 Å. S4 has 3 Bi (2 at 2.84 and 1 at 2.88 Å) and 2 Pb at 3.30 Å. The shortest Pb–Bi distance is 3.85 Å.", "DFT ends in this structure both from the starting structure and from a learned potential's guess.", "Formation energy: −0.491 eV per atom, from fcc Pb (space group Fm-3m), rhombohedral Bi (space group R-3m) and orthorhombic S₈ (space group Fddd).", "Magnetism: no moments survive from a start with parallel spins.", "Band gap (LAK): 1.54 eV, indirect, from a point near k = (0, 0.43, 0) to Γ. The least direct gap is 1.74 eV, at a point near k = (0, 0, 0.33). Spin–orbit coupling, which is left out, may narrow or close this gap. In our tests on 266 insulators with bismuth, pooled over methods from PBE and r²SCAN to hybrids and G₀W₀, it took 0.45 eV off the gap in the median, and up to 1.7. Here k is in the reciprocal axes of the conventional cell."]}, "run_times": {"this_calculation": ["The learned potential PET-MAD, first guess at the structure, which DFT may not use (28 atoms): 10 s on 4 vCPUs (AMD EPYC).", "VASP, LAK single point, 2 runs (28 atoms, 8 k-points, spin-polarised, light settings): 19 to 20 min each on 4 vCPUs (AMD EPYC).", "VASP, LAK single point (28 atoms, 24 k-points): 11 min on 16 vCPUs (AMD EPYC).", "The learned potential PET-OMat, finite-difference Hessian to precondition DFT's relaxation, 3 runs (28 atoms): 10 to 15 s each on 4 vCPUs, summing to 38 s.", "VASP, LAK relaxation, 3 runs (28 atoms): from 8.3 min (6 k-points, 3 steps) to 30 min (6 k-points, 12 steps) on 16 vCPUs (AMD EPYC), summing to 62 min.", "VASP, LAK single point with band energies (28 atoms, 12 k-points, bands at 72 k-points): 48 min on 16 vCPUs (AMD EPYC).", "Together these used 35 vCPU-hours."]}}